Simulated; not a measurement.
{"formula": "Bi(BF4)3", "space_group": "P6_3/m", "property": "point defect", "of": {"defect": "Si on B's site"}, "method": {"name": "r²SCAN supercell at one k-point, searched from several starting structures in PBEsol, corrected for its size, and set against HSE06's band edges", "program": "VASP 6.6.1, with our DFT code for the band edges and the permittivity, and pydefect 0.10.1 for the correction"}, "notes": ["Charges from +1 to −3 were calculated, in a supercell of 96 atoms whose images lie 10.6 Å apart. There, at one mean-value k-point, away from Γ, VASP relaxed 20 defect structures with PBEsol, and then, with r²SCAN, the best at each charge that the defect held. A relaxation stops, often at its first step in the second functional, once it is predicted to gain under 4 meV more in the first or 8 meV in the second, and that gain is counted. One that runs out of steps may have up to 50 meV left. The size correction (after Kumagai and Oba) uses a static permittivity of 7.1 to 12.9 by axis.", "Only the nearest neighbours are listed, so longer bonds may be left out. In such a compound of Bi, HSE06's gap may be too wide as well as too narrow, and the levels' depths err with it. The edges' error also passes into the formation energies of charged states, and of those with a shallow or localised carrier.", "The remaining notes are on the crystal's structure and ground state.", "Without spin–orbit coupling, the gap in r²SCAN of a compound of Pb, Bi or Po can be far wider than the real one, as it is in PbTe and Bi₂Te₃.", "With spin–orbit coupling a gap in r²SCAN is usually too narrow, so it needn't be nearer the real one than the gap without."], "caution": "Some of these results are doubtful; see the notes after them.", "structure": {"cell": {"a": 8.947, "c": 5.754}, "sites": [["Bi", "2c", "1/3", "2/3", 0.25], ["B", "6h", 0.3836, 0.0923, 0.25], ["F", "6h", 0.0245, 0.4738, 0.25], ["F", "6h", 0.2123, 0.0115, 0.25], ["F", "12i", 0.2018, 0.7456, 0.5515]], "relaxed_in": "r²SCAN", "starting_structure": "a guess, made by putting other elements into another crystal's structure, and relaxing or resizing it with learned potentials"}, "values": {"host_band_gap_eV": 7.96, "stable_charges": [1], "further_charges_may_be_stable": true, "transition_levels": [], "formation_energy_with_fermi_level_at_valence_band_top_eV": {"+1": -4.16}, "formation_energy_with_fermi_level_in_mid_gap_eV": -0.18, "growth_for_these_energies": {"favours_the_defect": "most", "chemical_potentials_from_elements_at_0_K_eV": {"Si": -2.84, "B": -1.59}, "in_equilibrium_with": ["elemental Bi", "solid SiF₄ from the Materials Project"]}}, "ground_state": {"method": "r²SCAN", "program": "our DFT code", "energy_above_hull_meV_per_atom": 0, "magnetic_order": "none"}, "notes_on_the_results": {"notes": ["Aligned by the mean electrostatic potential, HSE06's valence-band top lies 0.99 eV below r²SCAN's, and its conduction-band bottom 0.28 eV above r²SCAN's, whose gap is 6.68 eV with the supercell's settings. These values leave out spin–orbit coupling, which narrows the ground state's gap by 1.62 eV. Unless it is said below, a deep level stays put while those edges move, so its depth changes by that edge's shift.", "At a charge of +1, it has 4 F at 1.54 to 1.58 Å, where B had 4 F at 1.33 to 1.43 Å, and lies 0.3 Å off the site. At a charge of −1, it has 4 F at 1.59 to 1.86 Å, where B had 4 F at 1.33 to 1.43 Å, and lies 0.5 Å off the site, and one F atom has moved 1.8 Å off its site. At a charge of −3, it has 3 F at 1.57 to 1.66 Å, where B had 4 F at 1.33 to 1.43 Å (of which 1 F is now 2.57 Å away), and lies 1.4 Å off the site, and one Bi atom has moved 1.9 Å towards the defect's site.", "The following capture's numbers are only for information, and aren't settled, since the energy of one of its two charges isn't. At a charge of −1 the defect can capture a hole from the valence-band top, which frees 5.57 eV. The atoms then move, by 12.0 amu^½ Å in mass-weighted distance, and give 2.84 eV to phonons, so the emission peaks at 2.72 eV. Of that relaxation, 0.60 eV is the correction for the cell's size, mostly for the ions' polarisation beyond it. The motion and its forces are only those within the cell. By the forces that set off that motion, the phonons' mean energy is 48 meV, and so the Huang–Rhys factor is 59. That makes the band 0.87 eV wide at half its height in the cold, and 1.02 eV at 300 K. The two states' parabolas cross 0.65 eV up, which is the classical barrier to capture without light. Any error in HSE06's gap passes into these energies. This capture is at the level (0/−1), 5.57 eV above the valence-band top and 2.39 eV below the conduction-band bottom. That isn't among the levels above, since the state at a charge of 0 misses being stable by 0.41 eV where it comes nearest. In that state, with one unpaired electron and 88% of the atoms' spin on one Bi, it has 4 F at 1.54 to 1.59 Å, where B had 4 F at 1.33 to 1.43 Å, and lies 0.8 Å off the site, and one F atom has moved 1.5 Å off its site.", "At a charge of −1 and −3 at least one starting structure didn't settle, or rearranged the whole cell, and is left out.", "At a charge of −1, but for the move of the conduction-band bottom to HSE06's, electrons are bound hardly more deeply than in the perfect crystal, if at all, and may lie on the host. So that charge isn't counted. At a charge of −3, but for the move of the conduction-band bottom to HSE06's, electrons are bound hardly more deeply than in the perfect crystal, if at all, and may lie on the host. So that charge isn't counted. Whether a charge more negative than +1 is stable isn't known, since that turns on an energy that this method can't give.", "These numbers aren't settled, and are only for information. With the Fermi level at the valence-band top, the formation energy came out at 2.23 eV at a charge of 0, 7.79 eV at −1, 14.95 eV at −2 and 21.18 eV at −3. Counted from the valence-band top, the runs put the level (+1/−1) at 5.98 eV and the level (−1/−3) at 6.69 eV.", "F₂ is taken as no richer than at 1000 K and 1 bar, and all else is at 0 K. With the Fermi level less than 4.16 eV above the valence-band top its energy is below zero, so it would form until it had pushed the Fermi level back."], "on_the_method": {"known_error": "Twenty donors' levels were 0.15 eV from measured ones on average, but the seven deeper than 0.1 eV were 0.4 off and the worst 1.4; formation energies were 0.5 eV off for Schottky and Frenkel pairs, nearly all in halides, and a like calculation of neutral oxygen vacancies was 0.8 eV off."}}, "run_times": {"this_property": ["Our DFT code, HSE06 single point with band energies (32 atoms, 36 k-points, bands at 1 k-point): 1.9 min on 16 vCPUs (AMD EPYC).", "Our DFT code, r²SCAN single point with band energies (32 atoms, 80 k-points, bands at 4 k-points): 8 s on 16 vCPUs (AMD EPYC).", "Our DFT code, r²SCAN DFPT Γ-point phonons, permittivity and Born charges with their ground state (32 atoms, 36 k-points, further k-points of its own for the field's response): 67 s on 16 vCPUs (AMD EPYC).", "pydefect, finite-size charge corrections, 26 runs: 2 to 4 s each on 4 vCPUs, summing to 60 s.", "Its runs, timed or not, include those on the perfect crystal, and any on an element, but not those behind its hull of competing phases."]}}